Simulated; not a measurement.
{"formula": "Bi2Te3", "space_group": "R-3m", "property": "the elastic constants, and the bulk, shear and Young's moduli", "method": {"name": "small strains, starting from the crystal as relaxed in PBE+D3", "program": "our DFT code", "run_in": "PBE+D3", "as_run": ["Our DFT code strained the relaxed crystal, in PBE+D3."], "in_general": "The cell is strained slightly along each independent direction, its atoms are relaxed, and the elastic constants are read from the stresses, in the ground state's own method and magnetic order. The moduli are Hill's means for a dense polycrystal at 0 K. They say how a perfect crystal gives at first, and nothing of when it yields or breaks. Our DFT code, VASP or ABINIT gives the forces and stresses, and our own scripts fit the constants to them. Outside our DFT code they also relax the atoms, and they correct VASP's stress for its cutoff."}, "notes": ["Our DFT code strained the relaxed crystal, in PBE+D3."], "caution": "Some of these results are doubtful; see the notes after them.", "structure": {"cell": {"a": 4.383, "c": 30.388}, "sites": [["Bi", "6c", 0, 0, 0.4], ["Te", "3a", 0, 0, 0], ["Te", "6c", 0, 0, 0.2097]], "relaxed_in": "PBE+D3", "starting_structure": "a measured one from the Crystallography Open Database"}, "values": {"bulk_modulus_in_GPa": 37, "shear_modulus_in_GPa": 23, "Young's_modulus_in_GPa": 57}, "notes_on_the_results": {"notes": ["Elastic constants in GPa (atoms relaxed under strains of about 1%, x along a and y in the plane of a and b): C₁₁ = 74.1, C₁₂ = 17.9, C₁₃ = 25.8, C₃₃ = 46.6, C₄₄ = 33.6, C₁₄ = −17.6.", "A polycrystal, by Hill's mean: bulk modulus 36.5 GPa, shear modulus 23.0 GPa, Young's modulus 57.0 GPa, Poisson's ratio 0.24. The crystal is so anisotropic that the mean is only a rough guide, since Reuss's and Voigt's bounds put the shear modulus between 18.5 and 27.4 GPa."]}, "run_times": {"this_calculation": ["Our DFT code, PBE+D3 relaxation in a fixed cell for the elastic constants, 5 runs (5 atoms, 16×16×16 k-mesh): from 29 s (3 steps) to 2.1 min (4 steps) on 16 vCPUs (Intel Xeon), summing to 6.8 min.", "Our DFT code, PBE+D3 single point for the elastic constants (5 atoms, 16×16×16 k-mesh): 8 s on 16 vCPUs (Intel Xeon).", "Together these used 1.9 vCPU-hours."]}}